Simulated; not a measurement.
{"formula": "PdSb2O4", "space_group": "P4/ncc", "property": "plasma frequency and Fermi velocity", "method": {"name": "r²SCAN", "program": "The DFT code and BoltzTraP2 26.3.1", "known_error": "In our tests on 28 metals, its plasma frequencies missed the measured ones by 13% in the median and were mostly too high, most of all in the magnets Fe and FeSn, at 1.7 and 2.6 times the measured."}, "notes": ["BoltzTraP2 interpolated the bands from 140 irreducible k-points. The sums over the Fermi surface are at 300 K, without spin–orbit coupling. The plasma frequency is Drude's, unscreened. All electrons are taken to have one mean free path λ, which isn't calculated. Correlations that make electrons heavier are left out."], "structure": {"origin_choice": 2, "cell": {"a": 8.861, "c": 5.578}, "sites": [["Pd", "4c", 0.25, 0.25, 0.0701], ["Sb", "8f", 0.0745, 0.9255, 0.25], ["O", "16g", 0.0595, 0.1223, 0.0713]], "relaxed_in": "r²SCAN", "starting_structure": "a calculated one from the Open Quantum Materials Database"}, "values": {"plasma_frequency_eV": 0.88, "rms_fermi_velocity_1e5_m_per_s": 1.96, "resistivity_times_mean_free_path_1e-16_ohm_m2": 135, "lowest_plasma_frequency_eV": 0.78, "highest_plasma_frequency_eV": 1.05, "resistivity_times_mean_free_path_along_best_axis_1e-16_ohm_m2": 91.3, "resistivity_times_mean_free_path_along_worst_axis_1e-16_ohm_m2": 178}, "ground_state": {"method": "r²SCAN", "program": "dft", "energy_above_hull_meV_per_atom": 125, "magnetic_order": "none"}, "notes_on_the_results": {"notes": ["The plasma frequency is 0.78 eV in the ab plane and 1.05 along c, with a root mean square of 0.88. On their own k-mesh, these sums have 0.12 states per eV and atom at the Fermi level.", "The resistivity times λ is 178 × 10⁻¹⁶ Ω m² in the ab plane and 91.3 along c, with a harmonic mean of 135."]}, "run_times": {"this_property": ["r²SCAN single point with band energies, 5 runs (28 atoms, 175 k-points): from 18 s (bands at 64 k-points) to 56 s (bands at 320 k-points) on 16 vCPUs, summing to 2.8 min.", "BoltzTraP2, band interpolation and Boltzmann transport, 3 runs (28 atoms, 4 bands): from 2 s (27 irreducible k-points) to 2 s (140 irreducible k-points) on 4 vCPUs (AMD EPYC), summing to 6 s.", "Together these used 45 vCPU-minutes."]}}